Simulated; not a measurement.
{"formula": "AgC6F5", "space_group": "Cmcm", "property": "band gap", "method": {"name": "HSE06, without phonons or spin–orbit coupling, but for the values that name the coupling", "program": "dft", "known_error": "In our tests on 80 compounds of Cu or Ag, HSE06 missed the measured gap by 0.35 eV on average, and was usually too narrow."}, "notes": ["HSE06's band edges were sought on its k-mesh, at points where the ground state's bands lie at or near their edges, and where its own levels pointed to a narrower gap. So a place that symmetry doesn't fix is usually taken from those bands, and is only rough.", "Coordinates of k are in the reciprocal axes of the conventional cell."], "values": {"band_gap_eV": 3.99, "gap_type": "indirect", "valence_top_at": "zone-boundary point k = (0, 1, 0)", "conduction_bottom_at": "near k = (0.06, 0.61, 0.37)", "least_direct_gap_eV": 4.53, "least_direct_gap_at": "near k = (0, 0.89, 0.2)", "band_gap_with_spin_orbit_eV": 3.97}, "structure": {"cell": {"a": 9.678, "b": 11.279, "c": 5.517}, "sites": [["Ag", "4a", 0, 0, 0], ["C", "4c", 0, 0.1503, 0.25], ["C", "4c", 0, 0.4008, 0.25], ["C", "8g", 0.1216, 0.2168, 0.25], ["C", "8g", 0.1239, 0.3393, 0.25], ["F", "4c", 0, 0.5186, 0.25], ["F", "8g", 0.2429, 0.3996, 0.25], ["F", "8g", 0.245, 0.1619, 0.25]], "relaxed_in": "r²SCAN+rVV10", "starting_structure": "a measured one from the Crystallography Open Database"}, "ground_state": {"method": "r²SCAN+rVV10", "program": "dft", "energy_above_hull_meV_per_atom": 391, "band_gap_eV": 3.15, "magnetic_order": "none"}, "notes_on_the_results": {"notes": ["The gap with spin–orbit coupling is HSE06's, less the 0.02 eV that the coupling takes from the gap in r²SCAN on this structure."]}, "run_times": {"this_property": ["HSE06 single point with band energies (24 atoms, 16 k-points, bands at 2 k-points): 42 s on 16 vCPUs (Intel Xeon).", "r²SCAN single point, 2 runs (24 atoms): 14 s (32 k-points) and 34 s (128 k-points) on 4 vCPUs (Intel Xeon).", "r²SCAN single point with band energies (24 atoms, 32 k-points, bands at 56 k-points): 5 s on 16 vCPUs (AMD EPYC).", "r²SCAN single point with band energies, 2 runs (24 atoms, 32 k-points): 17 s (bands at 21 k-points) and 20 s (bands at 15 k-points) on 4 vCPUs.", "r²SCAN+SOC single point with band energies (24 atoms, 32 k-points, with a search for the band edges): 9.0 min on 16 vCPUs (Intel Xeon).", "Together these used 2.7 vCPU-hours.", "Of these, the runs added for a study of the band edges with spin–orbit coupling used 2.5 vCPU-hours."]}}